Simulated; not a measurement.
{"material": "amorphous SiO₂/largely crystalline HfO₂ with an oxide layer of 50% Hg and 50% Sc", "family": "dipole layers between amorphous silica and largely crystalline hafnia", "design": {"dopant": "Sc", "codopant": "Hg", "share": 50}, "added_cations_1e14_per_cm2": {"Hg": 3.63, "Sc": 3.63}, "method": "Learned potentials made this structure. NEP89 quenched the two films, and PET-MAD relaxed them, and then, with every mass set to 25 u, melted the middle of the stack at 5000 K, held it at 3200 K for 4.5 ps, cooled it to 1400 K in 9 ps and then to 100 K, and relaxed it. r²SCAN at 500 eV (PAW, Γ point, dipole correction) then relaxed it for up to 12 steps, towards 0.12 eV/Å. Atoms tagged 0 stayed where the potentials put them, and those tagged 2 moved as one body. The undoped stacks' and crystalline oxides' values were calculated beforehand in the DFT code, with the same PAW files. A threshold shift is the vacuum step of a blank, which is the same stack with a layer of HfO₂, less this stack's.", "check_against_measurements": "This method missed its check: for six elements, differences between mean shifts were 0.32 V off, where 0.25 was allowed and predicting no change gives 0.44. That supports a large change's direction, and not its size. The other quantities are unchecked. No measured shift was compared for Hg. Measured with Sc alone, in other stacks: −0.05 V for a whole film of its oxide, with fixed charge taken out (Adachi et al., ECS Transactions 11(4), 157, 2007).", "limits": "There is no silicon channel, gate metal or fixed charge, and the layer was put at the interface by hand. The potentials have no explicit long-range electrostatics. PET-MAD's energies favour large dipoles more than r²SCAN's do, so it probably exaggerates differences between layers. The slab's free faces can set its gap. The melt's height is fixed by an assumed volume for each oxide, which the added thickness mostly repeats.", "note": "This is one small glass. Its step scatters from glass to glass by 0.6 to 1.2 V, depending on the layer, so only the mean of many is a prediction. A state's shares are as the DFT code divides it among the atoms, and another division would give other shares.", "zero_of_the_shifts": "The blank only adds HfO₂ to HfO₂, which should shift nothing, yet its vacuum step lies 0.26 ± 0.05 V from that of the stack with no layer, for an unknown cause. So the zero of these shifts is unsure by about that much, and those from the blank were mostly more negative than the measured ones.", "left_out_of_the_mean_because": "the gap was under 0.2 eV", "r2SCAN": {"vacuum_step_hafnia_less_silica_eV": -1.41, "slab_gap_eV": 0.023, "highest_filled_state_shares": {"Si": 0.02, "O": 0.82, "Hf": 0.02, "Sc": 0.0, "Hg": 0.14}, "lowest_empty_state_shares": {"Si": 0.01, "O": 0.81, "Hf": 0.03, "Sc": 0.0, "Hg": 0.15}, "threshold_shift_V": -0.443, "largest_force_left_eV_per_angstrom": 0.06, "dopants": {"Hg": {"effective_coordination_number": 2.18, "oxygen_bond_angstrom": 2.125, "share_of_its_oxygens_on_Si": 0.5, "share_of_its_oxygens_on_Hf": 0.5}, "Sc": {"effective_coordination_number": 4.86, "oxygen_bond_angstrom": 2.097, "share_of_its_oxygens_on_Si": 0.41, "share_of_its_oxygens_on_Hf": 0.59}}, "Si_O_Si_bridges": 43, "oxygens_on_one_Si": 10, "O_O_bonds": 0}, "structure_from_the_learned_potentials": {"cell_angstrom": [10.5, 10.5, 29.0], "elements": "Si Si Si O O O O O Si O O O O O O O O O Si O Si O O O Si O O O O O Si O Si O O Si Si O Si Si Si O O O Si O O O Si O O Si O Si Si O O O O O O O O Si O O O Si Si O Si Si Hf O O Hf Hf O Hf O O O O O O Hf O Hf O Hf Hf O O Hf Hf O O O O Hf O O Hf O O O O Hf Hf Hf O Hf O O O O O Hf O O O O O Hf O Hf Hf O Hf O O O Hf O Hf O O O O O Hf O O O O Sc Sc O Hg O O Sc Sc O Hg Hg O O O O O Hg", "tags": "101000110010010110110100101010110101100011110110011011010001100101011000122122212221121222221212122211121121112211112121112121221111222221211121111111111111111111", "positions_angstrom": [[5.762, 9.374, 10.789], [5.356, 6.507, 5.962], [5.564, 1.539, 9.319], [4.18, 5.397, 5.801], [1.628, 4.806, 5.73], [1.114, 8.47, 7.896], [5.015, 2.2, 10.689], [4.999, 4.129, 12.48], [8.049, 5.33, 6.174], [6.78, 2.412, 8.627], [8.034, 1.328, 12.48], [6.089, 2.103, 6.11], [2.906, 4.525, 8.025], [2.894, 2.633, 12.163], [0.042, 10.028, 6.098], [9.435, 9.948, 12.405], [2.56, 5.294, 12.631], [6.75, 5.894, 5.369], [2.883, 5.611, 9.296], [6.945, 9.28, 11.894], [1.043, 8.726, 6.304], [5.57, 8.057, 9.847], [2.514, 9.02, 5.745], [9.442, 9.755, 8.43], [0.5, 1.785, 9.554], [4.476, 9.098, 7.648], [4.401, 9.604, 11.604], [7.927, 3.803, 6.682], [2.372, 0.132, 12.69], [8.487, 1.21, 6.879], [0.256, 4.631, 10.453], [1.739, 1.122, 10.344], [0.017, 8.71, 9.054], [0.024, 4.436, 12.009], [3.513, 2.834, 6.088], [1.88, 1.422, 11.932], [9.554, 1.035, 11.927], [0.571, 7.324, 5.644], [4.574, 1.642, 6.462], [4.758, 7.742, 8.482], [4.543, 2.599, 12.222], [9.631, 1.382, 10.35], [6.1, 0.08, 9.765], [4.96, 1.707, 13.483], [0.358, 5.767, 6.083], [0.769, 3.346, 9.652], [0.744, 9.095, 10.423], [5.62, 6.753, 7.545], [9.351, 6.058, 8.608], [1.423, 5.718, 10.032], [9.272, 4.978, 9.795], [4.083, 9.208, 6.068], [4.833, 6.634, 12.994], [1.634, 5.543, 13.924], [9.804, 0.37, 7.302], [9.569, 7.439, 9.368], [4.896, 7.964, 5.343], [0.142, 5.61, 7.703], [4.504, 1.344, 8.066], [7.551, 9.978, 14.419], [3.97, 5.422, 10.501], [0.369, 1.413, 8.006], [4.37, 0.25, 5.644], [4.108, 5.458, 12.154], [9.456, 5.36, 5.347], [2.748, 8.218, 13.3], [3.315, 7.041, 8.649], [3.536, 9.579, 12.975], [7.849, 10.195, 12.889], [8.207, 6.273, 7.494], [3.06, 4.377, 6.402], [7.349, 2.369, 7.091], [6.27, 7.229, 17.678], [9.869, 5.139, 23.601], [6.372, 7.946, 23.656], [6.56, 2.11, 18.274], [1.122, 9.097, 23.225], [9.871, 10.389, 23.602], [8.12, 3.846, 23.23], [6.079, 0.958, 19.883], [1.121, 7.627, 21.835], [1.119, 5.103, 21.643], [2.869, 5.139, 23.596], [4.408, 9.734, 14.366], [7.355, 8.829, 17.246], [2.871, 1.263, 22.126], [9.792, 1.578, 16.171], [8.123, 9.096, 23.23], [6.368, 2.696, 23.657], [6.37, 1.26, 22.132], [1.12, 3.847, 23.224], [8.118, 2.376, 21.843], [1.118, 4.252, 14.81], [2.871, 6.513, 22.126], [8.148, 4.882, 19.471], [4.629, 10.352, 21.644], [4.775, 3.174, 18.128], [2.872, 7.949, 23.652], [4.626, 5.103, 21.645], [4.621, 3.847, 23.227], [6.308, 6.248, 19.8], [2.843, 6.262, 20.069], [1.198, 10.212, 19.618], [8.121, 7.626, 21.84], [9.902, 6.23, 20.004], [8.239, 0.825, 18.151], [8.12, 5.1, 21.646], [2.919, 7.51, 18.429], [1.307, 9.71, 16.395], [8.148, 10.429, 16.311], [4.623, 7.627, 21.838], [9.868, 1.261, 22.129], [2.861, 9.006, 19.844], [8.14, 3.37, 17.963], [9.937, 3.732, 19.613], [8.034, 6.137, 17.832], [8.12, 10.351, 21.647], [2.946, 2.218, 18.15], [6.37, 5.137, 23.604], [10.189, 1.047, 19.94], [4.289, 5.926, 17.857], [0.437, 6.613, 13.668], [1.119, 10.352, 21.642], [9.792, 2.156, 18.212], [9.874, 7.948, 23.653], [4.541, 10.185, 19.472], [4.624, 9.097, 23.227], [1.118, 2.376, 21.835], [1.063, 4.928, 19.528], [1.089, 3.288, 17.552], [4.899, 8.425, 18.565], [1.506, 5.986, 17.842], [6.372, 6.51, 22.13], [4.621, 2.378, 21.837], [9.87, 6.512, 22.128], [6.371, 10.387, 23.605], [2.872, 10.39, 23.595], [6.372, 1.253, 16.346], [2.869, 2.699, 23.65], [2.002, 0.604, 15.233], [4.706, 4.751, 19.518], [2.856, 1.036, 19.972], [9.871, 2.698, 23.654], [0.899, 8.636, 18.357], [1.321, 0.705, 17.841], [1.026, 2.311, 15.479], [4.582, 1.092, 15.345], [9.91, 9.294, 16.11], [0.672, 7.926, 12.078], [2.79, 3.762, 19.535], [2.818, 8.368, 16.505], [3.989, 7.644, 14.824], [2.461, 4.755, 16.519], [2.729, 6.058, 15.066], [9.602, 7.568, 17.844], [8.917, 5.247, 13.03], [0.387, 1.713, 12.603], [4.155, 0.597, 17.725], [5.684, 6.984, 15.772], [6.485, 3.714, 19.802], [3.13, 2.784, 16.132], [6.838, 6.139, 14.143]]}, "structure_after_r2SCAN": {"cell_angstrom": [10.5, 10.5, 29.0], "elements": "Si Si Si O O O O O Si O O O O O O O O O Si O Si O O O Si O O O O O Si O Si O O Si Si O Si Si Si O O O Si O O O Si O O Si O Si Si O O O O O O O O Si O O O Si Si O Si Si Hf O O Hf Hf O Hf O O O O O O Hf O Hf O Hf Hf O O Hf Hf O O O O Hf O O Hf O O O O Hf Hf Hf O Hf O O O O O Hf O O O O O Hf O Hf Hf O Hf O O O Hf O Hf O O O O O Hf O O O O Sc Sc O Hg O O Sc Sc O Hg Hg O O O O O Hg", "tags": "101000110010010110110100101010110101100011110110011011010001100101011000122122212221121222221212122211121121112211112121112121221111222221211121111111111111111111", "positions_angstrom": [[5.941, 9.346, 10.644], [5.356, 6.507, 5.962], [5.603, 1.486, 9.271], [4.18, 5.397, 5.801], [1.628, 4.806, 5.73], [1.114, 8.47, 7.896], [5.055, 2.06, 10.676], [5.035, 3.975, 12.439], [8.049, 5.33, 6.174], [6.78, 2.412, 8.627], [8.135, 1.168, 12.521], [6.089, 2.103, 6.11], [2.906, 4.525, 8.025], [2.996, 2.363, 12.278], [0.042, 10.028, 6.098], [9.578, 9.825, 12.419], [2.59, 5.045, 12.445], [6.75, 5.894, 5.369], [2.905, 5.598, 9.26], [7.173, 9.167, 11.665], [1.043, 8.726, 6.304], [5.611, 7.999, 9.821], [2.514, 9.02, 5.745], [9.442, 9.755, 8.43], [0.554, 1.775, 9.545], [4.476, 9.098, 7.648], [4.644, 9.696, 11.521], [7.927, 3.803, 6.682], [2.394, -0.204, 12.469], [8.487, 1.21, 6.879], [0.311, 4.605, 10.407], [1.802, 1.092, 10.302], [0.017, 8.71, 9.054], [0.094, 4.34, 11.968], [3.513, 2.834, 6.088], [1.97, 1.21, 11.899], [9.656, 0.918, 11.959], [0.571, 7.324, 5.644], [4.574, 1.642, 6.462], [4.758, 7.742, 8.482], [4.643, 2.413, 12.22], [9.728, 1.362, 10.413], [6.237, 0.034, 9.604], [5.129, 1.517, 13.443], [0.358, 5.767, 6.083], [0.842, 3.332, 9.609], [0.764, 9.063, 10.425], [5.62, 6.753, 7.545], [9.351, 6.058, 8.608], [1.459, 5.72, 10.028], [9.316, 4.969, 9.799], [4.083, 9.208, 6.068], [4.866, 6.481, 12.834], [1.649, 5.268, 13.735], [9.804, 0.37, 7.302], [9.573, 7.436, 9.38], [4.896, 7.964, 5.343], [0.142, 5.61, 7.703], [4.504, 1.344, 8.066], [7.539, 9.611, 14.256], [4.048, 5.295, 10.385], [0.369, 1.413, 8.006], [4.37, 0.25, 5.644], [4.134, 5.262, 12.014], [9.456, 5.36, 5.347], [3.02, 7.861, 12.784], [3.315, 7.041, 8.649], [3.66, 9.363, 12.736], [7.959, 10.009, 12.798], [8.207, 6.273, 7.494], [3.06, 4.377, 6.402], [7.349, 2.369, 7.091], [6.207, 6.864, 17.494], [9.791, 4.711, 23.296], [6.294, 7.518, 23.352], [6.491, 1.748, 18.046], [1.044, 8.669, 22.921], [9.793, 9.961, 23.298], [8.041, 3.418, 22.926], [5.985, 0.552, 19.591], [1.043, 7.199, 21.53], [1.041, 4.675, 21.338], [2.791, 4.711, 23.292], [4.329, 9.463, 14.222], [7.275, 8.472, 17.139], [2.793, 0.835, 21.822], [9.735, 1.144, 15.922], [8.045, 8.668, 22.925], [6.29, 2.268, 23.353], [6.292, 0.832, 21.827], [1.042, 3.419, 22.92], [8.04, 1.948, 21.539], [1.119, 3.98, 14.611], [2.793, 6.085, 21.822], [8.063, 4.461, 19.172], [4.551, 9.924, 21.34], [4.678, 2.795, 17.791], [2.794, 7.521, 23.348], [4.548, 4.675, 21.34], [4.543, 3.419, 22.923], [6.243, 5.84, 19.469], [2.768, 5.825, 19.751], [1.118, 9.809, 19.34], [8.043, 7.198, 21.536], [9.824, 5.848, 19.617], [8.173, 0.488, 17.961], [8.042, 4.672, 21.342], [2.841, 7.089, 18.142], [1.155, 9.327, 16.125], [8.048, 10.05, 16.168], [4.545, 7.199, 21.534], [9.79, 0.833, 21.825], [2.762, 8.594, 19.53], [8.076, 3.016, 17.666], [9.848, 3.352, 19.372], [8.012, 5.771, 17.52], [8.042, 9.923, 21.343], [2.857, 1.796, 17.882], [6.292, 4.709, 23.299], [10.135, 0.656, 19.644], [4.214, 5.516, 17.553], [0.585, 6.495, 13.597], [1.041, 9.924, 21.338], [9.738, 1.786, 17.962], [9.796, 7.52, 23.348], [4.448, 9.782, 19.191], [4.546, 8.669, 22.923], [1.04, 1.948, 21.531], [1.049, 4.444, 19.199], [1.051, 2.907, 17.367], [4.786, 8.02, 18.289], [1.468, 5.552, 17.532], [6.294, 6.082, 21.826], [4.543, 1.95, 21.533], [9.792, 6.084, 21.824], [6.293, 9.959, 23.301], [2.794, 9.962, 23.291], [6.348, 0.87, 16.147], [2.791, 2.271, 23.346], [1.731, 0.151, 14.879], [4.615, 4.341, 19.223], [2.782, 0.614, 19.672], [9.793, 2.27, 23.35], [0.78, 8.189, 18.129], [1.26, 0.284, 17.557], [0.93, 1.924, 15.097], [4.562, 0.801, 15.22], [9.751, 8.789, 16.018], [0.697, 7.778, 11.994], [2.751, 3.317, 19.296], [2.687, 8.026, 16.239], [3.954, 7.396, 14.673], [2.516, 4.356, 16.249], [2.826, 5.711, 14.847], [9.561, 7.13, 17.718], [8.879, 5.068, 12.85], [0.512, 1.549, 12.667], [4.082, 0.193, 17.422], [5.622, 6.765, 15.574], [6.395, 3.313, 19.52], [3.004, 2.295, 15.825], [6.923, 6.018, 14.092]]}, "run_times": ["melt and quench of 2 cells with the learned potential PET-MAD, 64 runs (162 atoms): 2,800 to 8,957 s each on 4 vCPUs (AMD EPYC, Intel Xeon).", "r²SCAN relaxation, 122 runs (162 atoms): 133 to 1,452 s each on 16 vCPUs (AMD EPYC, Intel Xeon).", "HSE06 single point, 2 runs (162 atoms): 422 to 810 s each on 16 vCPUs (AMD EPYC, Intel Xeon)."]}